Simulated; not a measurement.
{"formula": "SrCa2Bi2", "space_group": "P-3m1", "property": "electric field gradients and quadrupole couplings", "method": {"name": "r²SCAN+rVV10", "program": "dft", "known_error": "In our tests on 74 crystals, 83 quadrupole couplings of various elements lay typically 10% from the measured ones, and within 25% four times in five, though small ones can be far off."}, "notes": ["The gradients are for atoms at rest. Vzz is the tensor's principal value of largest size. A coupling is the size of eQVzz/h, for the isotope's tabulated quadrupole moment Q (Stone, IAEA, INDC(NDS)-0833, 2021, and for Bi arXiv:2503.19488). The gradients are calculated with harder PAW data than usual, which can change the gradients at elements other than Bi by about a tenth.", "Spin–orbit coupling is left out, which can move the gradients at and beside Bi. In our tests it moved some heavy elements' by next to nothing, and Bi's in Bi₂Se₃ by over half.", "The remaining notes are on the crystal's structure and ground state.", "Without spin–orbit coupling, the gap in r²SCAN+rVV10 of a compound of Pb, Bi or Po can be far wider than the real one, as it is in PbTe and Bi₂Te₃.", "With spin–orbit coupling a gap in r²SCAN+rVV10 is usually too narrow, so it needn't be nearer the real one than the gap without."], "structure": {"cell": {"a": 5.196, "c": 8.036}, "sites": [["Sr", "1a", 0, 0, 0], ["Ca", "2d", "1/3", "2/3", 0.3542], ["Bi", "2d", "1/3", "2/3", 0.765]], "relaxed_in": "r²SCAN+rVV10", "starting_structure": "a calculated one from the Alexandria database"}, "values": {"sites": {"Sr": {"Vzz_1e21_V_per_m2": 0.33, "asymmetry": 0.0, "isotope": "87Sr", "quadrupole_coupling_size_MHz": 2.41, "highest_NQR_line_MHz": 0.402}, "Ca": {"Vzz_1e21_V_per_m2": 0.67, "asymmetry": 0.0, "isotope": "43Ca", "quadrupole_coupling_size_MHz": 0.659, "highest_NQR_line_MHz": 0.141}, "Bi": {"Vzz_1e21_V_per_m2": 6.5, "asymmetry": 0.0, "Vzz_axis": "along c (towards a neighbouring Ca)", "isotope": "209Bi", "quadrupole_coupling_size_MHz": 66.3, "highest_NQR_line_MHz": 11.1}}}, "ground_state": {"method": "r²SCAN+rVV10", "program": "dft", "energy_above_hull_meV_per_atom": 0, "magnetic_order": "none"}, "notes_on_the_results": {"notes": ["By Löwdin's projections, Bi's p orbital along the axis of Vzz holds 1.41 electrons, and the two across it 1.43 each on average. These counts move charge from anions to cations, so they compare only between sites with like neighbours, and to about 0.03 electron. In our tests an imbalance of under 0.2 electron followed the gradient poorly."]}, "run_times": {"this_property": ["r²SCAN+rVV10 single point with electric field gradients (5 atoms, 243 k-points, 800 eV cutoff): 10 s on 4 vCPUs (AMD EPYC).", "r²SCAN+rVV10 single point (5 atoms, 243 k-points): 6 s on 4 vCPUs (AMD EPYC).", "Together these used 64 vCPU-seconds."]}}